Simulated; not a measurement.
{"material": "amorphous SiO₂/largely crystalline HfO₂ with an oxide layer of 75% Mg and 25% Y", "family": "dipole layers between amorphous silica and largely crystalline hafnia", "design": {"dopant": "Mg", "codopant": "Y", "share": 25}, "added_cations_1e14_per_cm2": {"Mg": 5.44, "Y": 1.81}, "method": "Learned potentials made this structure. NEP89 quenched the two films, and PET-MAD relaxed them, and then, with every mass set to 25 u, melted the middle of the stack at 5000 K, held it at 3200 K for 4.5 ps, cooled it to 1400 K in 9 ps and then to 100 K, and relaxed it. r²SCAN at 500 eV (PAW, Γ point, dipole correction) then relaxed it for up to 12 steps, towards 0.12 eV/Å. Atoms tagged 0 stayed where the potentials put them, and those tagged 2 moved as one body. The undoped stacks' and crystalline oxides' values were calculated beforehand in the DFT code, with the same PAW files. A threshold shift is the vacuum step of a blank, which is the same stack with a layer of HfO₂, less this stack's.", "check_against_measurements": "This method missed its check: for six elements, differences between mean shifts were 0.32 V off, where 0.25 was allowed and predicting no change gives 0.44. That supports a large change's direction, and not its size. The other quantities are unchecked. Measured with Y alone, in other stacks: −0.14 V for 0.1 nm of its oxide, and −0.22 V for 0.7 nm (Zheng et al., IEEE Transactions on Electron Devices, 2022).", "limits": "There is no silicon channel, gate metal or fixed charge, and the layer was put at the interface by hand. The potentials have no explicit long-range electrostatics. PET-MAD's energies favour large dipoles more than r²SCAN's do, so it probably exaggerates differences between layers. The slab's free faces can set its gap. The melt's height is fixed by an assumed volume for each oxide, which the added thickness mostly repeats.", "note": "This is one small glass. Its step scatters from glass to glass by 0.6 to 1.2 V, depending on the layer, so only the mean of many is a prediction. A state's shares are as the DFT code divides it among the atoms, and another division would give other shares.", "zero_of_the_shifts": "The blank only adds HfO₂ to HfO₂, which should shift nothing, yet its vacuum step lies 0.26 ± 0.05 V from that of the stack with no layer, for an unknown cause. So the zero of these shifts is unsure by about that much, and those from the blank were mostly more negative than the measured ones.", "threshold_shift_of_all_cells_V": {"mean": -0.3, "standard_error": 0.068, "cells": 128, "mean_from_the_stack_with_no_layer": -0.035}, "r2SCAN": {"vacuum_step_hafnia_less_silica_eV": -1.847, "slab_gap_eV": 4.072, "highest_filled_state_shares": {"O": 0.94, "Si": 0.03, "Hf": 0.01, "Mg": 0.01, "Y": 0.0}, "lowest_empty_state_shares": {"O": 0.39, "Si": 0.0, "Hf": 0.61, "Mg": 0.0, "Y": 0.0}, "threshold_shift_V": 0.346, "largest_force_left_eV_per_angstrom": 0.151, "dopants": {"Mg": {"effective_coordination_number": 4.68, "oxygen_bond_angstrom": 2.02, "share_of_its_oxygens_on_Si": 0.65, "share_of_its_oxygens_on_Hf": 0.65}, "Y": {"effective_coordination_number": 5.23, "oxygen_bond_angstrom": 2.272, "share_of_its_oxygens_on_Si": 0.9, "share_of_its_oxygens_on_Hf": 0.3}}, "Si_O_Si_bridges": 37, "oxygens_on_one_Si": 22, "O_O_bonds": 0}, "structure_from_the_learned_potentials": {"cell_angstrom": [10.5, 10.5, 28.0], "elements": "O Si O O O O Si O O O Si O O O Si O O Si O Si O Si O O O Si O Si Si O Si Si O O O O Si O O O O O Si O O O O O Si Si Si Si O O O O O O O O Si O O Si Si Si O O Si O Si O O Hf O Hf Hf Hf Hf O Hf O Hf Hf O O Hf O Hf O Hf O Hf O O Hf O O O Hf O Hf O O O O O O O O O O Hf O O O O O O O O O O O Hf Hf Hf O Hf O O Hf O O O O Hf O Hf O Hf O O O Mg Y Mg O O O O Mg O Mg Y Mg O O O Mg O", "tags": "01010000100110100100010101110100001000111101111011010101101111101001001111221122122112121211222211111221222112212122211112221221111212111222212111111111111111111", "positions_angstrom": [[2.121, 7.28, 5.116], [5.965, 9.2, 9.708], [10.264, 1.556, 7.851], [4.488, 5.456, 16.07], [2.691, 8.242, 7.606], [8.355, 8.876, 6.671], [4.831, 10.38, 6.0], [0.05, 10.174, 5.891], [8.2, 6.84, 12.159], [6.27, 8.581, 8.239], [0.687, 0.964, 6.628], [1.588, 6.443, 15.354], [1.286, 2.612, 9.932], [10.127, 7.461, 5.488], [0.83, 7.291, 14.179], [0.096, 8.623, 7.903], [5.405, 4.219, 6.266], [5.808, 4.648, 9.764], [1.073, 3.748, 7.456], [0.381, 2.865, 8.611], [3.674, 9.359, 5.422], [8.937, 2.304, 14.913], [3.021, 3.514, 5.593], [7.132, 8.703, 10.741], [0.8, 4.905, 5.133], [6.922, 3.667, 15.292], [5.588, 7.402, 12.63], [2.238, 1.77, 13.706], [0.868, 6.426, 5.7], [3.36, 2.971, 11.399], [1.425, 3.586, 5.881], [3.498, 0.993, 8.223], [4.831, 1.484, 5.526], [4.603, 10.494, 7.593], [6.344, 0.337, 9.598], [6.742, 6.724, 6.509], [9.913, 8.779, 6.441], [4.023, 2.496, 7.825], [3.455, 0.84, 9.853], [1.181, 2.529, 12.663], [7.432, 8.997, 13.401], [6.068, 4.144, 14.048], [6.857, 8.356, 6.753], [4.933, 5.159, 11.014], [1.6, 4.914, 11.383], [9.603, 3.693, 9.202], [7.41, 4.85, 9.975], [1.055, 6.288, 7.319], [4.477, 6.841, 16.946], [8.567, 3.795, 10.449], [1.317, 7.613, 8.209], [7.046, 7.959, 12.17], [0.813, 2.128, 5.478], [1.563, 7.402, 12.736], [2.126, 0.716, 7.37], [7.885, 2.318, 10.759], [5.425, 1.487, 11.68], [6.137, 9.443, 5.757], [5.712, 3.011, 9.607], [1.356, 7.271, 9.789], [3.814, 1.382, 11.348], [9.835, 1.896, 16.186], [3.166, 3.015, 14.243], [5.452, 5.758, 6.88], [6.419, 1.747, 10.356], [3.242, 7.932, 6.088], [4.287, 6.706, 6.273], [4.572, 8.677, 10.318], [4.372, 2.923, 6.282], [5.309, 5.519, 8.486], [1.725, 3.336, 11.338], [9.308, 4.442, 11.722], [7.3, 2.015, 15.447], [7.897, 6.06, 17.398], [2.64, 3.417, 20.862], [4.391, 4.832, 21.348], [2.891, 4.85, 15.109], [9.678, 3.547, 18.73], [4.39, 10.079, 21.362], [6.145, 5.944, 21.068], [6.322, 8.554, 18.836], [9.639, 3.414, 20.866], [0.89, 4.829, 21.348], [2.462, 8.598, 18.756], [1.494, 0.966, 14.91], [2.64, 0.692, 21.066], [9.688, 8.62, 18.706], [4.389, 8.705, 22.834], [1.101, 0.791, 17.191], [7.887, 3.456, 22.821], [4.47, 0.17, 16.919], [9.084, 7.676, 16.841], [9.641, 2.163, 22.45], [2.64, 8.665, 20.878], [4.387, 3.46, 22.819], [0.892, 10.077, 21.362], [9.825, 10.234, 17.468], [8.014, 7.36, 19.013], [0.714, 2.193, 18.564], [8.615, 8.076, 14.919], [6.348, 9.662, 17.188], [7.892, 4.829, 21.352], [0.89, 6.263, 22.879], [7.883, 9.942, 19.189], [4.391, 1.02, 22.879], [6.138, 3.419, 20.864], [6.138, 8.667, 20.879], [0.952, 4.641, 19.257], [7.808, 4.652, 19.191], [0.891, 1.019, 22.88], [0.893, 3.458, 22.819], [4.604, 7.983, 15.845], [2.641, 7.41, 22.458], [5.781, 1.547, 17.837], [7.896, 6.263, 22.882], [9.64, 0.686, 21.071], [6.143, 0.692, 21.068], [0.766, 7.449, 18.554], [3.019, 1.671, 17.572], [4.408, 9.469, 19.093], [0.953, 9.928, 19.268], [9.642, 5.942, 21.064], [9.639, 8.663, 20.877], [4.391, 6.264, 22.878], [6.256, 3.265, 18.676], [7.889, 10.077, 21.364], [6.141, 2.167, 22.449], [8.308, 10.056, 15.46], [2.543, 3.36, 18.621], [8.176, 2.202, 18.473], [2.104, 4.288, 16.914], [2.642, 2.168, 22.448], [5.848, 6.787, 17.88], [2.639, 5.944, 21.063], [4.424, 4.093, 19.07], [2.489, 9.745, 17.091], [7.898, 0.533, 17.318], [7.891, 1.018, 22.884], [9.642, 7.41, 22.458], [0.891, 8.705, 22.834], [6.142, 7.412, 22.459], [6.731, 4.209, 16.811], [7.886, 8.704, 22.835], [9.915, 6.492, 13.94], [8.451, 5.281, 13.34], [3.671, 7.011, 11.51], [5.358, 6.663, 14.452], [9.178, 1.455, 13.623], [7.344, 6.514, 15.283], [3.738, 5.688, 13.48], [0.148, 8.724, 14.624], [6.696, 0.114, 14.347], [4.964, 0.471, 15.138], [0.989, 5.865, 17.456], [0.035, 6.412, 11.371], [10.222, 0.098, 14.505], [9.617, 4.992, 17.334], [8.539, 3.912, 14.784], [3.061, 0.759, 12.65], [4.596, 4.071, 12.686], [3.214, 6.888, 17.949]]}, "structure_after_r2SCAN": {"cell_angstrom": [10.5, 10.5, 28.0], "elements": "O Si O O O O Si O O O Si O O O Si O O Si O Si O Si O O O Si O Si Si O Si Si O O O O Si O O O O O Si O O O O O Si Si Si Si O O O O O O O O Si O O Si Si Si O O Si O Si O O Hf O Hf Hf Hf Hf O Hf O Hf Hf O O Hf O Hf O Hf O Hf O O Hf O O O Hf O Hf O O O O O O O O O O Hf O O O O O O O O O O O Hf Hf Hf O Hf O O Hf O O O O Hf O Hf O Hf O O O Mg Y Mg O O O O Mg O Mg Y Mg O O O Mg O", "tags": "01010000100110100100010101110100001000111101111011010101101111101001001111221122122112121211222211111221222112212122211112221221111212111222212111111111111111111", "positions_angstrom": [[2.121, 7.28, 5.116], [6.166, 9.27, 9.688], [10.264, 1.556, 7.851], [4.928, 5.309, 15.851], [2.691, 8.242, 7.606], [8.355, 8.876, 6.671], [4.831, 10.38, 6.0], [0.05, 10.174, 5.891], [8.721, 7.258, 12.328], [6.27, 8.581, 8.239], [0.687, 0.964, 6.628], [2.052, 6.547, 15.251], [1.287, 2.607, 9.935], [10.127, 7.461, 5.488], [1.262, 7.323, 14.045], [0.096, 8.623, 7.903], [5.405, 4.219, 6.266], [5.906, 4.632, 9.69], [1.073, 3.748, 7.456], [0.381, 2.865, 8.611], [3.674, 9.359, 5.422], [9.262, 2.372, 14.704], [3.021, 3.514, 5.593], [7.438, 8.699, 10.552], [0.8, 4.905, 5.133], [7.266, 3.721, 14.938], [6.041, 7.216, 12.363], [2.505, 1.842, 13.661], [0.868, 6.426, 5.7], [3.498, 2.931, 11.244], [1.425, 3.586, 5.881], [3.498, 0.993, 8.223], [4.831, 1.484, 5.526], [4.603, 10.494, 7.593], [6.571, 0.385, 9.543], [6.742, 6.724, 6.509], [9.913, 8.779, 6.441], [4.023, 2.496, 7.825], [3.49, 0.77, 9.831], [1.442, 2.668, 12.691], [7.514, 9.167, 13.23], [6.41, 4.325, 13.749], [6.857, 8.356, 6.753], [5.026, 5.074, 10.935], [1.821, 4.929, 11.264], [9.614, 3.72, 9.145], [7.481, 4.945, 9.93], [1.055, 6.288, 7.319], [5.029, 6.725, 16.662], [8.644, 3.909, 10.417], [1.317, 7.613, 8.209], [7.343, 8.084, 12.027], [0.813, 2.128, 5.478], [2.02, 7.45, 12.622], [2.126, 0.716, 7.37], [7.967, 2.447, 10.827], [5.543, 1.522, 11.582], [6.137, 9.443, 5.757], [5.895, 3.007, 9.448], [1.465, 7.333, 9.769], [3.931, 1.344, 11.277], [9.804, 2.148, 16.224], [3.559, 3.037, 14.071], [5.452, 5.758, 6.88], [6.57, 1.799, 10.295], [3.242, 7.932, 6.088], [4.287, 6.706, 6.273], [4.824, 8.841, 10.445], [4.372, 2.923, 6.282], [5.309, 5.519, 8.486], [1.89, 3.353, 11.267], [9.422, 4.627, 11.617], [7.552, 2.075, 14.899], [8.453, 6.05, 17.022], [3.213, 3.398, 20.511], [4.964, 4.812, 20.997], [3.264, 4.89, 14.9], [10.183, 3.448, 18.296], [4.963, 10.059, 21.01], [6.718, 5.924, 20.716], [6.886, 8.497, 18.494], [10.212, 3.394, 20.515], [1.463, 4.81, 20.997], [3.056, 8.493, 18.451], [1.842, 1.114, 14.972], [3.213, 0.672, 20.714], [10.223, 8.613, 18.264], [4.962, 8.685, 22.482], [1.782, 0.671, 17.121], [8.46, 3.437, 22.47], [5.011, 0.179, 16.717], [9.543, 7.715, 16.447], [10.214, 2.143, 22.099], [3.213, 8.646, 20.527], [4.96, 3.44, 22.468], [1.464, 10.058, 21.01], [10.451, 10.249, 16.973], [8.603, 7.344, 18.656], [1.278, 2.176, 18.315], [8.956, 8.17, 14.504], [6.844, 9.661, 16.908], [8.465, 4.81, 21.0], [1.463, 6.244, 22.528], [8.487, 9.904, 18.824], [4.964, 1.001, 22.527], [6.711, 3.4, 20.513], [6.711, 8.647, 20.527], [1.448, 4.631, 18.928], [8.368, 4.66, 18.82], [1.464, 1.0, 22.529], [1.466, 3.438, 22.468], [5.139, 7.824, 15.529], [3.214, 7.391, 22.106], [6.428, 1.585, 17.444], [8.469, 6.244, 22.53], [10.213, 0.667, 20.719], [6.716, 0.672, 20.716], [1.305, 7.451, 18.212], [3.642, 1.639, 17.463], [4.979, 9.434, 18.808], [1.536, 9.919, 18.895], [10.215, 5.922, 20.712], [10.212, 8.643, 20.525], [4.964, 6.245, 22.526], [6.819, 3.299, 18.373], [8.462, 10.057, 21.012], [6.714, 2.148, 22.097], [8.663, 10.112, 15.222], [3.085, 3.381, 18.346], [8.627, 2.142, 18.499], [2.52, 4.218, 16.646], [3.214, 2.148, 22.096], [6.416, 6.727, 17.569], [3.212, 5.924, 20.712], [4.975, 4.121, 18.771], [3.134, 9.664, 16.825], [8.373, 0.613, 17.115], [8.464, 0.999, 22.532], [10.215, 7.39, 22.106], [1.464, 8.685, 22.482], [6.715, 7.393, 22.108], [7.228, 4.195, 16.493], [8.459, 8.684, 22.484], [10.455, 6.389, 13.771], [8.763, 5.467, 13.275], [3.962, 7.023, 11.427], [5.811, 6.47, 14.157], [9.825, 1.451, 13.597], [7.83, 6.491, 14.937], [4.065, 5.699, 13.299], [0.492, 8.747, 14.346], [6.982, 0.236, 14.183], [5.242, 0.511, 14.912], [1.447, 5.825, 17.185], [0.342, 6.467, 11.375], [10.6, 0.091, 14.721], [10.143, 4.978, 16.968], [8.89, 3.96, 14.486], [3.201, 0.761, 12.606], [4.812, 3.984, 12.536], [3.818, 6.805, 17.731]]}, "run_times": ["melt and quench of 2 cells with the learned potential PET-MAD, 64 runs (161 atoms): 2,203 to 5,291 s each on 4 vCPUs (AMD EPYC, Intel Xeon).", "r²SCAN relaxation, 128 runs (161 atoms): 107 to 1,640 s each on 16 vCPUs (AMD EPYC, Intel Xeon).", "HSE06 single point, 4 runs (161 atoms): 355 to 599 s each on 16 vCPUs (AMD EPYC)."]}